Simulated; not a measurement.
{"formula": "C3H5N9O3", "space_group": "P2_1", "property": "electric field gradients and quadrupole couplings", "method": {"name": "r²SCAN+rVV10", "program": "dft", "known_error": "In our tests on 74 crystals, 83 quadrupole couplings of various elements lay typically 10% from the measured ones, and within 25% four times in five, though small ones can be far off."}, "notes": ["The gradients are for atoms at rest. Vzz is the tensor's principal value of largest size. A coupling is the size of eQVzz/h, for the isotope's tabulated quadrupole moment Q (Stone, IAEA, INDC(NDS)-0833, 2021). A site's number counts its element's sites in the structure's order.", "Our tests had no ²H, and no ¹⁴N in a molecule. Where water or a CH₃, NH₃ or NH₄ group turns, a measured coupling is an average, and can be far smaller.", "The remaining notes are on the crystal's structure and ground state.", "In a crystal of molecules, the gap in r²SCAN+rVV10 was typically 35 to 45% narrower than by G₀W₀ in our tests."], "caution": "Some of these results are doubtful; see the notes after them.", "values": {"sites": {"C1": {"Vzz_1e21_V_per_m2": 4.07, "asymmetry": 0.61}, "C2": {"Vzz_1e21_V_per_m2": 1.01, "asymmetry": 0.07}, "C3": {"Vzz_1e21_V_per_m2": -1.64, "asymmetry": 0.49}, "H1": {"Vzz_1e21_V_per_m2": 3.33, "asymmetry": 0.11, "isotope": "2H", "quadrupole_coupling_size_MHz": 0.23, "highest_NQR_line_MHz": 0.179}, "H2": {"Vzz_1e21_V_per_m2": 2.58, "asymmetry": 0.08, "isotope": "2H", "quadrupole_coupling_size_MHz": 0.178, "highest_NQR_line_MHz": 0.137}, "H3": {"Vzz_1e21_V_per_m2": 2.58, "asymmetry": 0.07, "isotope": "2H", "quadrupole_coupling_size_MHz": 0.178, "highest_NQR_line_MHz": 0.137}, "H4": {"Vzz_1e21_V_per_m2": 3.94, "asymmetry": 0.1, "isotope": "2H", "quadrupole_coupling_size_MHz": 0.272, "highest_NQR_line_MHz": 0.211}, "H5": {"Vzz_1e21_V_per_m2": 1.96, "asymmetry": 0.22, "isotope": "2H", "quadrupole_coupling_size_MHz": 0.136, "highest_NQR_line_MHz": 0.109}, "O1": {"Vzz_1e21_V_per_m2": -13.3, "asymmetry": 0.85, "isotope": "17O", "quadrupole_coupling_size_MHz": 8.25, "highest_NQR_line_MHz": 2.24}, "O2": {"Vzz_1e21_V_per_m2": -22.6, "asymmetry": 0.62, "isotope": "17O", "quadrupole_coupling_size_MHz": 14.0, "highest_NQR_line_MHz": 3.94}, "O3": {"Vzz_1e21_V_per_m2": -22.5, "asymmetry": 0.62, "isotope": "17O", "quadrupole_coupling_size_MHz": 14.0, "highest_NQR_line_MHz": 3.93}, "N1": {"Vzz_1e21_V_per_m2": -9.19, "asymmetry": 0.58, "Vzz_axis": "at 46° to its shortest bond (to N)", "isotope": "14N", "quadrupole_coupling_size_MHz": 4.54, "highest_NQR_line_MHz": 4.07}, "N2": {"Vzz_1e21_V_per_m2": -9.64, "asymmetry": 0.18, "Vzz_axis": "at 63° to its shortest bond (to N)", "isotope": "14N", "quadrupole_coupling_size_MHz": 4.76, "highest_NQR_line_MHz": 3.79}, "N3": {"Vzz_1e21_V_per_m2": -5.82, "asymmetry": 0.69, "Vzz_axis": "at 88° to its shortest bond (to N)", "isotope": "14N", "quadrupole_coupling_size_MHz": 2.88, "highest_NQR_line_MHz": 2.66}, "N4": {"Vzz_1e21_V_per_m2": -9.35, "asymmetry": 0.4, "Vzz_axis": "at 66° to its shortest bond (to N)", "isotope": "14N", "quadrupole_coupling_size_MHz": 4.62, "highest_NQR_line_MHz": 3.92}, "N5": {"Vzz_1e21_V_per_m2": -1.36, "asymmetry": 0.42, "Vzz_axis": "at 63° to its shortest bond (to O)", "isotope": "14N", "quadrupole_coupling_size_MHz": 0.671, "highest_NQR_line_MHz": 0.575}, "N6": {"Vzz_1e21_V_per_m2": -8.69, "asymmetry": 0.65, "Vzz_axis": "at 47° to its shortest bond (to N)", "isotope": "14N", "quadrupole_coupling_size_MHz": 4.3, "highest_NQR_line_MHz": 3.92}, "N7": {"Vzz_1e21_V_per_m2": -9.43, "asymmetry": 0.44, "Vzz_axis": "at 53° to its shortest bond (to N)", "isotope": "14N", "quadrupole_coupling_size_MHz": 4.66, "highest_NQR_line_MHz": 4.01}, "N8": {"Vzz_1e21_V_per_m2": 4.96, "asymmetry": 0.35, "Vzz_axis": "at 81° to the line to its nearest atom, an H", "isotope": "14N", "quadrupole_coupling_size_MHz": 2.45, "highest_NQR_line_MHz": 2.06}, "N9": {"Vzz_1e21_V_per_m2": -7.86, "asymmetry": 0.55, "Vzz_axis": "at 42° to its shortest bond (to C)", "isotope": "14N", "quadrupole_coupling_size_MHz": 3.89, "highest_NQR_line_MHz": 3.44}}}, "structure": {"cell": {"a": 6.232, "b": 4.868, "c": 12.835, "beta": 101.87}, "sites": [["C", "2a", 0.1464, 0, 0.2187], ["C", "2a", 0.2299, 0.2518, 0.4744], ["C", "2a", 0.3503, 0.0016, 0.176], ["H", "2a", 0.0128, 0.882, 0.9814], ["H", "2a", 0.0143, 0.1023, 0.1635], ["H", "2a", 0.0962, 0.791, 0.2324], ["H", "2a", 0.1473, 0.0948, 0.9295], ["H", "2a", 0.4267, 0.568, 0.1556], ["O", "2a", 0.0081, 0.0673, 0.9508], ["O", "2a", 0.2455, 0.4279, 0.6394], ["O", "2a", 0.4324, 0.0579, 0.6241], ["N", "2a", 0.0589, 0.3835, 0.3248], ["N", "2a", 0.0975, 0.4491, 0.4253], ["N", "2a", 0.1694, 0.1515, 0.3182], ["N", "2a", 0.2792, 0.0608, 0.4102], ["N", "2a", 0.309, 0.2449, 0.588], ["N", "2a", 0.3742, 0.364, 0.8883], ["N", "2a", 0.3718, 0.6299, 0.885], ["N", "2a", 0.453, 0.7813, 0.1492], ["N", "2a", 0.4577, 0.2214, 0.1544]], "relaxed_in": "r²SCAN+rVV10", "starting_structure": "a measured one from the Crystallography Open Database"}, "ground_state": {"method": "r²SCAN+rVV10", "program": "dft", "energy_above_hull_meV_per_atom": 467, "magnetic_order": "none"}, "notes_on_the_results": {"notes": ["By Löwdin's projections, N2's p orbital along the axis of Vzz holds 1.55 electrons, and the two across it 1.08 each on average; N4's p orbital along the axis of Vzz holds 1.54 electrons, and the two across it 1.08 each on average; N7's p orbital along the axis of Vzz holds 1.49 electrons, and the two across it 1.05 each on average. These counts move charge from anions to cations, so they compare only between sites with like neighbours, and to about 0.03 electron. In our tests such counts followed large changes of a gradient, but not always those of about 10%.", "Where the asymmetry is near 1, Vzz's sign and axis say little."]}, "run_times": {"this_property": ["r²SCAN+rVV10 single point with electric field gradients (40 atoms, 96 k-points): 23 s on 16 vCPUs (AMD EPYC).", "r²SCAN+rVV10 single point (40 atoms, 96 k-points): 32 s on 16 vCPUs (AMD EPYC).", "Together these used 15 vCPU-minutes."]}}